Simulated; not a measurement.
{"formula": "CdGa4As4S", "space_group": "R3m", "property": "point defect", "of": {"defect": "interstitial H"}, "method": {"name": "HSE06 supercell at one k-point, with the atoms held where r²SCAN left them after a search in PBEsol, and corrected for its size", "program": "VASP 6.6.1, with our DFT code for the band gap and the permittivities, and pydefect 0.10.1 for the correction", "known_error": "Hydrogen's levels were 0.09 eV from measured ones on average in eight semiconductors."}, "notes": ["Charges from +1 to −1 were calculated, in a supercell of 70 atoms whose images lie 10.6 Å apart. There, at one mean-value k-point, away from Γ, VASP relaxed twelve defect structures with PBEsol, and then, with r²SCAN, the best at each charge that the defect held. A relaxation stops, often at its first step in the second functional, once it is predicted to gain under 4 meV more in the first or 8 meV in the second, and that gain is counted. One that runs out of steps may have up to 50 meV left. The size correction (after Kumagai and Oba) uses a static permittivity of 12.7 to 13.0 by axis.", "Only its likeliest places were calculated, so a lower one may have been missed. Only the nearest neighbours are listed, so longer bonds may be left out."], "structure": {"cell": {"a": 4.02, "c": 49.762}, "sites": [["Cd", "3a", 0, 0, 0], ["Ga", "3a", 0, 0, 0.1997], ["Ga", "3a", 0, 0, 0.4016], ["Ga", "3a", 0, 0, 0.5984], ["Ga", "3a", 0, 0, 0.8006], ["As", "3a", 0, 0, 0.0521], ["As", "3a", 0, 0, 0.2492], ["As", "3a", 0, 0, 0.4512], ["As", "3a", 0, 0, 0.8502], ["S", "3a", 0, 0, 0.6447]], "relaxed_in": "r²SCAN", "starting_structure": "a calculated one from the Materials Project"}, "values": {"host_band_gap_eV": 1.24, "stable_charges": [1, -1], "transition_levels": [{"charges": "+1/-1", "above_valence_band_eV": 1.02, "below_conduction_band_eV": 0.22}]}, "ground_state": {"method": "r²SCAN", "program": "our DFT code", "energy_above_hull_meV_per_atom": 7, "magnetic_order": "none"}, "notes_on_the_results": {"notes": ["VASP then ran HSE06 on three of the defect's structures and on the perfect cell, with the atoms held. Those are the states that were stable in r²SCAN or might become so, and the hybrid hasn't tested any other charge. The valence-band top is the perfect cell's highest level, moved by r²SCAN's step from its k-point to the true top, and the gap of 1.2 eV is HSE06's by our DFT code.", "As the Fermi level rises through the gap, the defect's charge goes from +1 to −1. (+1/−1) lies 1.02 eV above the valence-band top and 0.22 eV below the conduction-band bottom. It takes more than one electron at once (negative U), and there the charge 0 lies 0.21 eV higher by a hydrogen-like estimate.", "Counting from the valence-band top, the study from r²SCAN's energies, in the same gap, has (+1/−1) at 0.90 eV.", "At a charge of +1, it has 1 As at 1.51 Å. At a charge of −1, it has 1 Ga at 1.64 Å.", "The remaining notes are on the crystal's structure and ground state.", "At its size, the gap in r²SCAN is typically 20 to 40% too narrow, by our tests, and can be under half the real one."]}, "run_times": {"this_property": ["Our DFT code, r²SCAN single point (10 atoms, 49 k-points): 11 s on 4 vCPUs (AMD EPYC).", "Our DFT code, HSE06 single point (10 atoms, 100 k-points): 47 min on 16 vCPUs (AMD EPYC).", "Our DFT code, r²SCAN single point with band energies (10 atoms, 100 k-points, bands at 4 k-points): 13 s on 4 vCPUs (AMD EPYC).", "Our DFT code, r²SCAN DFPT Γ-point phonons, permittivity and Born charges with their ground state (10 atoms, 121 k-points, 484-point k-mesh for the density and further k-points of its own for the field's response): 3.7 min on 16 vCPUs (AMD EPYC).", "pydefect, finite-size charge corrections, 18 runs: 2 to 3 s each on 4 vCPUs, summing to 41 s.", "Its runs, timed or not, include those on the perfect crystal, and the semilocal search for the defect's structures."]}}